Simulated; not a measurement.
{"formula": "Cd3SiO5", "space_group": "P4/nmm", "property": "spin–orbit splittings at the band edges", "method": {"name": "r²SCAN with spin–orbit coupling", "program": "dft", "known_error": "In our tests on 11 semiconductors with no atom heavier than tellurium, r²SCAN's split-off energies were typically 5% under the measured ones (in Carrier and Wei, arXiv:cond-mat/0403409), while its gaps are usually too narrow, and its spin splittings have had only one test against measurement (Sakano et al., arXiv:1205.3005)."}, "notes": ["The bands, and so the gap, were made self-consistent with spin–orbit coupling, with no atom moved.", "The crystal has an inversion, which with time reversal keeps every level twofold, so no band's spins are split.", "The remaining notes are on the crystal's structure and ground state.", "The gap of an oxide of Zn, Cd, In or tetravalent Sn in r²SCAN is often half the real one."], "values": {"r²SCAN_gap_without_the_coupling_eV": 1.56, "r²SCAN_gap_with_the_coupling_eV": 1.55, "valence_top_at": "Γ", "conduction_bottom_at": "Γ", "valence_spin_splitting_meV": 0, "valence_spin_splitting_coefficient_α_eV_Å": 0, "conduction_spin_splitting_meV": 0, "conduction_spin_splitting_coefficient_α_eV_Å": 0}, "structure": {"origin_choice": 2, "cell": {"a": 6.827, "c": 4.997}, "sites": [["Cd", "2c", 0.25, 0.25, 0.4647], ["Cd", "4d", 0, 0, 0], ["Si", "2b", 0.75, 0.25, 0.5], ["O", "2c", 0.25, 0.25, 0.8938], ["O", "8i", 0.25, 0.5607, 0.3008]], "relaxed_in": "r²SCAN", "starting_structure": "a calculated one from the Materials Project"}, "ground_state": {"method": "r²SCAN", "program": "dft", "energy_above_hull_meV_per_atom": 1, "magnetic_order": "none"}, "notes_on_the_results": {"notes": ["Without the coupling, the valence edge at Γ has three levels within 189 meV. With it, the second pair of levels there lies 2.3 meV lower than the first, and the third 191 meV lower. The closest fit to one threefold level has a split-off energy of 3.5 meV. That doesn't count as a value, since unrelated levels can fit so small an energy by chance.", "Without the coupling, the conduction edge isn't a threefold level that lies clear of the other bands, so it gets no split-off energy."]}, "run_times": {"this_property": ["r²SCAN+SOC single point with band energies (18 atoms, 48 k-points, with a search for the band edges over many further k-points): 12 s on 16 vCPUs (AMD EPYC)."]}}